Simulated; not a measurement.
{"formula": "Sr2RhSbO6", "space_group": "P2_1/c", "property": "Bader charges", "method": {"name": "r²SCAN, with Bader's analysis of the density", "program": "our DFT code", "known_error": "In our tests on over 100 crystals, our DFT code's and VASP's mean charges of an element differed by 0.01 e in the median, and by about 0.3 e at most, in perchlorates, where our DFT code's match a calculation with all the electrons."}, "notes": ["A Bader charge is not an oxidation state: in a salt it's usually smaller, and in an alloy it also counts how the atoms share the space.", "Our own script averages the atoms' charges, and gives any maximum of the density on a bond between two like atoms of a non-metal or metalloid to those atoms.", "The values leave out spin–orbit coupling."], "caution": "The crystal's structure or ground state is in some doubt; see the notes after the results.", "values": {"mean_charges_e": {"Sr": 1.63, "Rh": 1.41, "Sb": 3.03, "O": -1.28}, "mean_basin_volumes_Å3": {"Sr": 15.4, "Rh": 11.8, "Sb": 8.8, "O": 12.4}}, "structure": {"cell": {"a": 5.649, "b": 5.61, "c": 9.743, "beta": 125.35}, "sites": [["Sr", "4e", 0.2438, 0.0292, 0.7491], ["Rh", "2a", 0, 0, 0], ["Sb", "2d", 0.5, 0, 0.5], ["O", "4e", 0.1867, 0.2125, 0.464], ["O", "4e", 0.253, 0.7211, 0.464], ["O", "4e", 0.3238, 0.0086, 0.255]], "relaxed_in": "r²SCAN", "starting_structure": "a calculated one from the Alexandria database"}, "ground_state": {"method": "r²SCAN", "program": "our DFT code", "energy_above_hull_meV_per_atom": 19, "magnetic_order": "none"}, "notes_on_the_results": {"notes": ["The remaining notes are on the crystal's structure and ground state.", "In our tests on compounds of Rh, Ir, Pd, Pt or Au with oxygen or a halogen, so narrow a gap in r²SCAN was typically 45 to 65% narrower than HSE06's, which may itself be too wide."]}, "run_times": {"this_property": ["Our DFT code, r²SCAN single point with Bader charges (20 atoms, 150 k-points): 13 s on 16 vCPUs (AMD EPYC)."]}}